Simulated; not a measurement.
{"formula": "RbK2YbV2O8", "space_group": "P-3m1", "property": "magnetic ground state among collinear orders", "method": {"name": "r²SCAN", "program": "dft", "known_error": "On compounds of Ce, Yb and the actinides in our tests, it told rightly whether a magnet has a net moment or is an antiferromagnet in 29 of 41, and gave moments to 30 of 43 that have no magnetic order. Its competing phases and elements may have used any of our builds. Put on one zero, their energies agreed within 0.13 meV per atom in nine of ten, but about one magnetic run in fifty ended in another state."}, "notes": ["The moments are spins alone, and a site's is that within a sphere whose radius is about 0.4 of its atom's shortest bond.", "The values with spin–orbit coupling rest on a further run, with no atom moved and the spins started along c. All the others leave it out.", "r²SCAN binds trivalent Yb too weakly, by about 0.6 eV for each Yb atom beyond its usual error, and divalent YbCl₂ by 0.4, in our tests against measurement. It also puts Yb's filled 4f levels too high, which narrows the gap of a compound of divalent Yb or closes it.", "Beside the open 4f shell of trivalent Ce, Eu or Yb, the gap in r²SCAN usually opens at the 4f levels, and was 4 to 8 times too narrow in our tests on five oxides.", "With spin–orbit coupling a gap in r²SCAN is usually too narrow, so it needn't be nearer the real one than the gap without."], "caution": "Some of these results are doubtful; see the notes after them.", "values": {"magnetic_order": "ferromagnetic", "kind_of_order_is_decided_in_this_method": false, "net_moment_μB_per_formula_unit": 1.0, "magnetisation_T": 0.051, "site_moments_μB": {"Yb": 0.94}, "with_spin_orbit": {"sizes_of_spin_moments_μB": {"Yb": 0.86}, "net_spin_moment_μB_per_formula_unit": 0.91}, "without_it_on_the_same_k_points": {"sizes_of_spin_moments_μB": {"Yb": 0.94}, "net_spin_moment_μB_per_formula_unit": 1.0}, "list_of_orders": [{"order": "spins opposed in none of the Yb–Yb pairs at 5.90 Å and all at 7.59 Å", "energy_meV_per_magnetic_atom": 0.0}, {"order": "parallel spins", "energy_meV_per_magnetic_atom": 0}, {"order": "spins opposed in 2/3 of the Yb–Yb pairs at 5.90 Å and all at 7.59 Å", "energy_meV_per_magnetic_atom": 0.1}, {"order": "spins opposed in 2/3 of the Yb–Yb pairs at 5.90 Å and none at 7.59 Å", "energy_meV_per_magnetic_atom": 0.1}]}, "structure": {"cell": {"a": 5.903, "c": 7.589}, "sites": [["Rb", "1a", 0, 0, 0], ["K", "2d", "1/3", "2/3", 0.3115], ["Yb", "1b", 0, 0, 0.5], ["V", "2d", "1/3", "2/3", 0.7517], ["O", "2d", "1/3", "2/3", 0.9689], ["O", "6i", 0.1746, 0.8254, 0.6713]], "relaxed_in": "r²SCAN", "starting_structure": "a calculated one from the Alexandria database"}, "ground_state": {"method": "r²SCAN", "program": "dft", "energy_above_hull_meV_per_atom": 0}, "notes_on_the_results": {"notes": ["By their coarse meshes of k-points, the list's energies can be several meV off.", "The lowest orders that were compared lie within 1 meV per magnetic atom of each other, so in this method the crystal would order only below about 10 K, if at all, unless other pairs of spins couple more strongly.", "The magnetic order is undecided, since the lowest states are too close to rank with confidence. One of them has opposed spins and no net moment, and the values are for another.", "This is the lowest state found from five collinear starts. The list's distances and energies, per Yb, are from rougher runs with fewer k-points, on the structure relaxed from parallel spins. With the full k-points, and relaxed only where that promised a gain, the best other state lies within 0.1 meV per Yb of it. In the rougher runs, an opposed order at +0.1 meV per Yb has a gap in r²SCAN that is 0.06 eV wider than parallel spins'. The list leaves out the state without moments, which lies at +724."]}}